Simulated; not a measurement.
{"formula": "LiIrPbH6", "space_group": "F-43m", "property": "spin–orbit splittings at the band edges", "method": {"name": "r²SCAN with spin–orbit coupling", "program": "dft", "known_error": "In our tests on 11 semiconductors with no atom heavier than tellurium, r²SCAN's split-off energies were typically 5% under the measured ones (in Carrier and Wei, arXiv:cond-mat/0403409), while its gaps are usually too narrow, and its spin splittings have had only one test against measurement (Sakano et al., arXiv:1205.3005)."}, "notes": ["The bands, and so the gap, were made self-consistent with spin–orbit coupling, with no atom moved.", "Coordinates of k are in the reciprocal axes of the conventional cell.", "The remaining notes are on the crystal's structure and ground state.", "The gap in r²SCAN is typically 20 to 30% too narrow, by our tests."], "values": {"r²SCAN_gap_without_the_coupling_eV": 2.19, "r²SCAN_gap_with_the_coupling_eV": 2.14, "valence_top_at": "near k = (1, 0.17, 0)", "conduction_bottom_at": "near k = (1, 0.02, 0.02)", "valence_spin_splitting_meV": 40, "valence_spin_splitting_coefficient_α_eV_Å": 0.14, "conduction_spin_splitting_meV": 21, "conduction_spin_splitting_coefficient_α_eV_Å": 0.41}, "structure": {"cell": {"a": 7.306}, "sites": [["Li", "4a", 0, 0, 0], ["Ir", "4c", 0.25, 0.25, 0.25], ["Pb", "4b", 0.5, 0.5, 0.5], ["H", "24g", 0.0212, 0.25, 0.25]], "relaxed_in": "r²SCAN", "starting_structure": "a calculated one, made by putting other elements into a structure from the Materials Project or the Crystallography Open Database and relaxing it with the learned potential PET-OMat"}, "ground_state": {"method": "r²SCAN", "program": "dft", "energy_above_hull_meV_per_atom": 11, "magnetic_order": "none"}, "notes_on_the_results": {"notes": ["Without the coupling, neither edge is a threefold level that lies clear of the other bands, so no split-off energy is given.", "Spins at the valence edge: the band's two branches lie 40 meV apart. The edge lies 0.144 Å⁻¹ from X, where time reversal makes them meet, and 9.6 meV higher than the band there. Near X they part by 2αk, with a linear coefficient α of 0.14 eV Å across [1 0 0] and next to nothing along it. The spins turn the opposite way to k as k goes round the point, in Dresselhaus's pattern. Their component along any one axis makes up at most 50% of their squared length, with each direction of k weighted by its splitting squared. The points that are equivalent to it, or nearly, have other axes, and over them all the share is 33%. Rashba's pattern makes up 0% of the spins' squared length, with the same weights.", "Spins at the conduction edge: the band's two branches lie 21 meV apart. The edge lies 0.025 Å⁻¹ from X, where time reversal makes them meet, and 5.0 meV lower than the band there. Near X they part by 2αk, with a linear coefficient α of 0.41 eV Å across [1 0 0] and next to nothing along it. The spins turn the opposite way to k as k goes round the point, in Dresselhaus's pattern. Their component along any one axis makes up at most 50% of their squared length, with each direction of k weighted by its splitting squared. The points that are equivalent to it, or nearly, have other axes, and over them all the share is 33%. Rashba's pattern makes up 0% of the spins' squared length, with the same weights."]}, "run_times": {"this_property": ["r²SCAN+SOC single point with band energies (9 atoms, 5×5×5 k-mesh, with a search for the band edges over many further k-points): 7 s on 16 vCPUs (Intel Xeon)."]}}